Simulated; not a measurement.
{"formula": "K2Li2ZrS4", "space_group": "C2/m", "property": "Bader charges", "method": {"name": "r²SCAN, with Bader's analysis of the density", "program": "our DFT code", "known_error": "In our tests on over 100 crystals, our DFT code's and VASP's mean charges of an element differed by 0.01 e in the median, and by about 0.3 e at most, in perchlorates, where our DFT code's match a calculation with all the electrons."}, "notes": ["Sites are numbered by element in the order of the structure's list, and are given only where an element's atoms differ by 0.05 e or more.", "A Bader charge is not an oxidation state: in a salt it's usually smaller, and in an alloy it also counts how the atoms share the space.", "Our own script averages the atoms' charges, and gives any maximum of the density on a bond between two like atoms of a non-metal or metalloid to those atoms.", "The remaining notes are on the crystal's structure and ground state.", "The gap in r²SCAN is typically 20 to 30% too narrow, by our tests."], "values": {"mean_charges_e": {"K": 0.82, "Li": 0.87, "Zr": 2.23, "S": -1.4}, "charges_of_unlike_sites_e": {"S1": -1.47, "S2": -1.33}, "mean_basin_volumes_Å3": {"K": 21.1, "Li": 3.3, "Zr": 12.8, "S": 33.2}}, "structure": {"cell": {"a": 14.379, "b": 3.89, "c": 7.399, "beta": 110.09}, "sites": [["K", "4i", 0.1377, 0, 0.5602], ["Li", "4i", 0.3192, 0, 0.0155], ["Zr", "2a", 0, 0, 0], ["S", "4i", 0.1901, 0, 0.1685], ["S", "4i", 0.4852, 0, 0.2269]], "relaxed_in": "r²SCAN", "starting_structure": "a calculated one from the Alexandria database"}, "ground_state": {"method": "r²SCAN", "program": "our DFT code", "energy_above_hull_meV_per_atom": 0, "magnetic_order": "none"}, "run_times": {"this_property": ["Our DFT code, r²SCAN single point with Bader charges (9 atoms, 200 k-points): 6 s on 4 vCPUs (AMD EPYC)."]}}